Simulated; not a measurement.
{"formula": "C24H32N2NiO10", "space_group": "P-1", "property": "relaxed structure and formation energy", "method": {"name": "r²SCAN+rVV10", "program": "dft", "known_error": "On molecular and organic crystals with hydrogen in our tests, none with a Hubbard U, it put 14 formation energies 0.1 eV per atom below their measured enthalpies, and made volumes 5% too small, on average. Its competing phases and elements may have used any of our builds. Put on one zero, their energies agreed within 0.13 meV per atom in nine of ten, but about one magnetic run in fifty ended in another state."}, "notes": ["The hull is built from a list of measured and predicted phases of these elements, in the same method. Most of those were relaxed by a learned potential and then loosely by DFT, which in a few left the potential's cell as it was.", "In our tests the cohesive energies of 22 transition metals missed by 0.4 eV per atom on average, and a compound carries its elements' errors in proportion.", "The formation energy leaves out zero-point energy, which matters with so much hydrogen.", "The cohesive energy is relative to free atoms, and not to free molecules.", "An organic compound can lie far above the hull and still keep, since its bonds change only over high barriers.", "The groups are judged by their atoms' distances, and leave out bonds to metals.", "A label such as H1 counts that element's sites, in the structure's order.", "The formation energy is relative to N₂ molecules, H₂ molecules, ferromagnetic fcc Ni, graphite and O₂ molecules.", "Our list of phases has no other structure of this formula, so none was compared.", "Without a U, the gap in r²SCAN+rVV10 of a compound with moments on an open d shell can be several times too narrow.", "r²SCAN+rVV10 can choose the wrong magnetic order, or give one to a crystal that really has none."], "caution": "Some of these results are doubtful; see the notes after them.", "structure": {"cell": {"a": 7.158, "b": 8.685, "c": 10.76, "alpha": 78.7, "beta": 72.7, "gamma": 71.08}, "sites": [["N", "2i", 0.1005, 0.2199, 0.9371], ["H", "2i", 0.0205, 0.9505, 0.3612], ["H", "2i", 0.1242, 0.2638, 0.3917], ["H", "2i", 0.1476, 0.7185, 0.7141], ["H", "2i", 0.1828, 0.73, 0.1866], ["H", "2i", 0.199, 0.9391, 0.767], ["H", "2i", 0.1923, 0.9971, 0.5435], ["H", "2i", 0.2913, 0.4854, 0.3379], ["H", "2i", 0.2681, 0.6904, 0.4609], ["H", "2i", 0.338, 0.9759, 0.3046], ["H", "2i", 0.3608, 0.9009, 0.8504], ["H", "2i", 0.3597, 0.5701, 0.8656], ["H", "2i", 0.3338, 0.2138, 0.5991], ["H", "2i", 0.3629, 0.4102, 0.5344], ["H", "2i", 0.4581, 0.3196, 0.0231], ["H", "2i", 0.4312, 0.7125, 0.3027], ["H", "2i", 0.4964, 0.2415, 0.4414], ["Ni", "1a", 0, 0, 0], ["C", "2i", 0.0444, 0.3539, 0.8514], ["C", "2i", 0.0759, 0.369, 0.3235], ["C", "2i", 0.0755, 0.621, 0.734], ["C", "2i", 0.1118, 0.6319, 0.2087], ["C", "2i", 0.1382, 0.4838, 0.8228], ["C", "2i", 0.1701, 0.4959, 0.2933], ["C", "2i", 0.2432, 0.2139, 0.9948], ["C", "2i", 0.2904, 0.4708, 0.8855], ["C", "2i", 0.2902, 0.0686, 0.0935], ["C", "2i", 0.3433, 0.3356, 0.9715], ["C", "2i", 0.3789, 0.7541, 0.4003], ["C", "2i", 0.4432, 0.2794, 0.5402], ["O", "2i", 0.1245, 0.0306, 0.6315], ["O", "2i", 0.1975, 0.9624, 0.1096], ["O", "2i", 0.2311, 0.8845, 0.8514], ["O", "2i", 0.2706, 0.9247, 0.3898], ["O", "2i", 0.4151, 0.0609, 0.1573]], "relaxed_in": "r²SCAN+rVV10", "before_relaxation": {"source": "a measured one from the Crystallography Open Database", "space_group": "P-1", "cell": {"a": 7.235, "b": 8.978, "c": 11.073, "alpha": 78.47, "beta": 73.75, "gamma": 72.6}, "sites": [["N", "2i", 0.0992, 0.2163, 0.9417], ["H", "2i", 0.0142, 0.9521, 0.356], ["H", "2i", 0.1266, 0.2849, 0.3636], ["H", "2i", 0.137, 0.7023, 0.729], ["H", "2i", 0.1687, 0.729, 0.1903], ["H", "2i", 0.1981, 0.9388, 0.7808], ["H", "2i", 0.1979, 0.9791, 0.555], ["H", "2i", 0.2757, 0.4973, 0.3248], ["H", "2i", 0.3173, 0.6933, 0.4499], ["H", "2i", 0.3303, 0.9717, 0.3206], ["H", "2i", 0.3413, 0.9106, 0.857], ["H", "2i", 0.3468, 0.5572, 0.8847], ["H", "2i", 0.3486, 0.2055, 0.5856], ["H", "2i", 0.3633, 0.3768, 0.5356], ["H", "2i", 0.4415, 0.3099, 0.0249], ["H", "2i", 0.4574, 0.7258, 0.3187], ["H", "2i", 0.4873, 0.242, 0.4547], ["Ni", "1a", 0, 0, 0], ["C", "2i", 0.0453, 0.3471, 0.8576], ["C", "2i", 0.0705, 0.3852, 0.3124], ["C", "2i", 0.0749, 0.6071, 0.7458], ["C", "2i", 0.1062, 0.6416, 0.2035], ["C", "2i", 0.1366, 0.4734, 0.8322], ["C", "2i", 0.161, 0.5103, 0.2862], ["C", "2i", 0.2389, 0.2114, 0.9991], ["C", "2i", 0.2861, 0.4613, 0.8947], ["C", "2i", 0.2868, 0.0683, 0.0944], ["C", "2i", 0.3377, 0.3308, 0.9776], ["C", "2i", 0.404, 0.7565, 0.4005], ["C", "2i", 0.4342, 0.2695, 0.539], ["O", "2i", 0.1209, 0.0064, 0.6314], ["O", "2i", 0.1958, 0.9648, 0.1075], ["O", "2i", 0.2256, 0.8945, 0.8556], ["O", "2i", 0.2896, 0.9145, 0.3917], ["O", "2i", 0.4086, 0.0622, 0.1569]]}}, "values": {"formation_energy_eV_per_atom": -0.411, "energy_above_hull_meV_per_atom": 125, "cohesive_energy_eV_per_atom": 4.8, "band_gap_eV": 2.21, "gap_is_direct": true, "least_direct_gap_eV": 2.21, "density_g_per_cm3": 1.57, "volume_Å3_per_atom": 8.7, "magnetic_order": "ferromagnetic", "kind_of_order_is_decided_in_this_method": false, "net_moment_μB_per_formula_unit": 2.0, "covalent_groups_of_non_metals_per_formula_unit": {"C10H6NO2": 2, "H2O": 4, "C2H6O": 2}, "dimensions_of_bonding": 0, "is_polar": false, "nearest_neighbours_Å": {"H–O": 0.98, "H–C": 1.08, "C–O": 1.26, "N–C": 1.33, "C–C": 1.37, "Ni–O": 2.01}, "neighbours": {"N": "2 C at 1.33 and 1.37 Å (118° apart) and 1 Ni at 2.17 Å", "H1 and H6": "1 O at 0.98 Å, facing 1 O at 1.75 to 1.84 Å (O–H···O 166 to 169°)", "H2, H3, H4, H7, H8, H11, H12, H13, H14, H15 and H16": "1 C at 1.08 to 1.10 Å", "H5, H9 and H10": "1 O at 0.98 to 0.99 Å, facing 1 O at 1.63 to 1.72 Å (O–H···O 170 to 177°)", "Ni": "4 O (2 at 2.01 and 2 at 2.07 Å) and 2 N at 2.17 Å [NiO₄N₂ octahedron, angles 79 to 101°]", "C1 and C7": "1 N at 1.33 to 1.37 Å and 2 C at 1.40 to 1.50 Å", "C2, C3, C4, C6, C8 and C10": "1 H at 1.08 to 1.09 Å and 2 C at 1.37 to 1.41 Å (C–C–C 119 to 122°)", "C5": "3 C (2 at 1.41 and 1 at 1.43 Å)", "C9": "2 O at 1.26 Å (124° apart) and 1 C at 1.50 Å", "C11": "2 H at 1.09 and 1.10 Å (108° apart), 1 O at 1.43 Å and 1 C at 1.51 Å (O–C–C 112°)", "C12": "3 H at 1.09 Å and 1 C at 1.51 Å", "O1": "2 H at 0.98 Å (104° apart)", "O2": "1 C at 1.26 Å and 1 Ni at 2.01 Å (C–O–Ni 118°)", "O3": "2 H at 0.98 and 0.99 Å (107° apart) and 1 Ni at 2.07 Å", "O4": "1 H at 0.99 Å and 1 C at 1.43 Å", "O5": "1 C at 1.26 Å"}, "lowest_mixture_of_other_formulas": [{"formula": "H2O", "space_group": "R-3", "share_of_atoms": 0.348, "formation_energy_eV_per_atom": -1.067, "structure_is_from": "the Materials Project"}, {"formula": "C", "share_of_atoms": 0.326}, {"formula": "NH3·H2O", "space_group": "Pbca", "share_of_atoms": 0.203, "formation_energy_eV_per_atom": -0.675}, {"formula": "CH4", "space_group": "I-43m", "share_of_atoms": 0.109, "formation_energy_eV_per_atom": -0.258, "structure_is_from": "the Materials Project"}, {"formula": "Ni", "share_of_atoms": 0.015}], "energy_above_that_mixture_meV_per_atom": 125}, "measured": ["Measured at 296 K: a = 7.235 Å, b = 8.978 Å, c = 11.073 Å, α = 78.47°, β = 73.75° and γ = 72.60° (Odoko et al., Acta Crystallographica E, 2001; COD 2200411). The relaxed volume is 8.1% smaller. In the measured cell, the relaxed fractional coordinates put every atom but H within 0.23 Å of its measured place, and every H within 0.35 Å. A measured place of H is often rough, above all where it was found with X-rays, which hardly see H and put it too near the atom that it is bonded to."], "notes_on_the_results": {"notes": ["DFT reaches this structure both by itself and after a learned potential has taken the relaxation's first steps. No distortion of lower symmetry was looked for, except any that an order of spins or orbitals brings, so the crystal may be unstable against one.", "Another state ties with parallel spins, which are shown by convention.", "Its volume ends 8% smaller than in the measured structure from which it began. The calculation leaves out thermal and zero-point expansion.", "The strongest bonds, judged by their lengths, form separate NiC₂₀O₆N₂H₁₆, C₂H₆O and H₂O groups, and the shortest contact between those is H–O at 1.63 Å. Between atoms other than H it is O–O at 2.61 Å.", "The magnetic order is undecided, since the lowest states are too close to rank with confidence. The spins lie 7.2 Å or more apart and hardly couple, so they would be paramagnetic at all but the lowest temperatures.", "The gap depends on the order: in r²SCAN+rVV10 and on the same k-points, another state, with opposed spins and no net moment, has a gap that is 0.06 eV wider.", "The band gap is direct, at the zone-boundary point k = (0, 0.5, 0). Both edges of the gap belong to the majority spin. The valence bands are as high at the zone-boundary point k = (0, 0.5, 0.5), to within 0.01 eV. Here k is in the reciprocal axes of the conventional cell."]}, "run_times": {"relaxation_and_ground_state": ["The learned potential PET-OMat, first guess at the structure, which DFT may not use (69 atoms): 37 s on 4 vCPUs (AMD EPYC).", "r²SCAN+rVV10 single point, 20 runs: from 6 s (69 atoms, 12 k-points, spin-polarised, light settings) to 51 s (69 atoms, 72 k-points, spin-polarised) on 16 vCPUs, summing to 5.6 min.", "r²SCAN+rVV10 relaxation, 6 runs (spin-polarised): from 30 s (69 atoms, 72 k-points, 2 steps) to 71 s (69 atoms, 12 k-points, 11 steps) on 16 vCPUs, summing to 4.7 min.", "r²SCAN+rVV10 single point with band energies, 2 runs (69 atoms, 72 k-points, spin-polarised): 37 s (bands at 21 k-points) and 53 s (bands at 77 k-points) on 16 vCPUs (AMD EPYC).", "Together these used 3.2 vCPU-hours."]}}